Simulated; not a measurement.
{"formula": "K3Ca2PuO6", "space_group": "C2/m", "property": "band gap", "method": {"name": "HSE06, without phonons or spin–orbit coupling", "program": "dft", "known_error": "We have no test on such magnets, and in our tests on four magnetic dioxides of actinides HSE06 missed the measured gap by 0.3 eV on average."}, "notes": ["Whether the gap is direct is judged in the zone of the magnetic cell, which is twice as large as the crystal's primitive cell and folds its bands.", "Spin–orbit coupling, which is left out, splits a partly filled f shell, and may change this gap markedly.", "The remaining notes are on the crystal's structure and ground state.", "A partly filled 5f shell has several states in r²SCAN, and a calculation can end in one that is up to 0.1 eV per atom above the lowest, with another gap and another ranking of the magnetic orders.", "r²SCAN puts the filled 5f levels of plutonium too high and the empty ones too low, so the real gap may be much wider than r²SCAN's, as it was by 1.5 to 2 eV in our tests of three dioxides.", "r²SCAN can choose the wrong magnetic order, or give one to a crystal that really has none."], "caution": "The crystal's structure or ground state is in some doubt; see the notes after the results.", "values": {"band_gap_eV": 3.19, "gap_type": "direct", "least_direct_gap_eV": 3.19, "band_gap_with_spin_orbit_eV": null}, "structure": {"cell": {"a": 5.999, "b": 10.383, "c": 6.472, "beta": 108}, "sites": [["K", "2a", 0, 0, 0], ["K", "4g", 0, 0.3277, 0], ["Ca", "4h", 0, 0.1665, 0.5], ["Pu", "2d", 0, 0.5, 0.5], ["O", "4i", 0.259, 0, 0.6895], ["O", "8j", 0.2158, 0.3473, 0.689]], "relaxed_in": "r²SCAN", "starting_structure": "a calculated one from the Alexandria database"}, "ground_state": {"method": "r²SCAN", "program": "dft", "energy_above_hull_meV_per_atom": 0, "band_gap_eV": 1.39, "band_gap_with_spin_orbit_eV": 1.35, "magnetic_order": "antiferromagnetic"}, "notes_on_the_results": {"notes": ["HSE06 with spin–orbit coupling isn't set up here for magnets. The change that the coupling makes in r²SCAN would leave a gap of 3.15 eV, but what it does to this partly filled shell there needn't hold in HSE06.", "The remaining notes are on the crystal's structure and ground state.", "The ground state's moments on plutonium are the spins alone, without the orbital moments that spin–orbit coupling brings. The real moments on plutonium, and their order, may be quite different, or they may vanish."]}, "run_times": {"this_property": ["HSE06 single point with band energies, 2 runs (24 atoms, 24 k-points, bands at 5 k-points, spin-polarised): 38 to 67 min each on 16 vCPUs (Intel Xeon).", "PBEsol+U single point, 2 runs (24 atoms, 8 k-points, spin-polarised): 21 s to 1.7 min each on 4 vCPUs (Intel Xeon).", "PBEsol+U single point (24 atoms, 8 k-points, spin-polarised): 29 s on 16 vCPUs (AMD EPYC).", "PBEsol+U search for the lowest filling of the orbitals (24 atoms, 8 k-points, spin-polarised, light settings): 6.4 min on 4 vCPUs (Intel Xeon).", "Together these used 29 vCPU-hours."]}}